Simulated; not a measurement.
{"formula": "Cs4Mg3H10", "space_group": "Cmce", "property": "elastic stiffness", "method": {"name": "r²SCAN, from the stresses under strains of about 1% with the atoms relaxed, at 0 K", "program": "dft", "known_error": "In our tests of r²SCAN on semiconductors and insulators without moments, the bulk modulus was typically 6% from the measured one (167 crystals), and the shear modulus 4%, mostly too high (57)."}, "notes": ["The constants are the independent ones, in Voigt's notation, with x along a and y in the plane of a and b.", "The first three moduli are a polycrystal's, as Hill's means of Reuss's and Voigt's bounds, and they give the sound speeds and the Debye temperature. The hydrostatic bulk modulus is a single crystal's, in the limit of zero pressure. The minimum conductivity is Cahill's estimate of what vibrations alone would carry in the same solid fully disordered, at high temperature, and isn't the crystal's.", "An elastically stable crystal can still have unstable vibrations.", "The remaining notes are on the crystal's structure and ground state.", "The measured crystal that matches it was made under high pressure, and may be only metastable at normal pressure.", "The gap in r²SCAN is typically 20 to 30% too narrow, by our tests."], "values": {"bulk_modulus_GPa": 20.6, "shear_modulus_GPa": 14.6, "young_modulus_GPa": 35.4, "poisson_ratio": 0.21, "elastically_stable": true, "elastic_constants_GPa": {"C11": 43.8, "C12": 10.5, "C13": 7.4, "C22": 39.2, "C23": 11.4, "C33": 43.9, "C44": 15.1, "C55": 14.3, "C66": 11.8}, "density_g_per_cm3": 3.24, "hydrostatic_bulk_modulus_GPa": 20.6, "bulk_modulus_bounds_GPa": [20.6, 20.6], "shear_modulus_bounds_GPa": [14.4, 14.7], "universal_anisotropy_index": 0.1, "bulk_over_shear_modulus": 1.41, "young_moduli_along_x_y_z_GPa": [40.5, 34.5, 40.1], "linear_compressibilities_along_x_y_z_per_TPa": [16.2, 16.6, 15.7], "longitudinal_sound_speed_km_per_s": 3.52, "transverse_sound_speed_km_per_s": 2.12, "mean_sound_speed_km_per_s": 2.35, "debye_temperature_K": 264, "minimum_lattice_thermal_conductivity_W_per_m_K": 0.62}, "structure": {"cell": {"a": 6.236, "b": 14.729, "c": 13.708}, "sites": [["Cs", "8f", 0, 0.0464, 0.3609], ["Cs", "8f", 0, 0.2459, 0.1056], ["Mg", "4a", 0, 0, 0], ["Mg", "8f", 0, 0.1168, 0.8441], ["H", "8e", 0.25, 0.3918, 0.25], ["H", "8f", 0, 0.0235, 0.1416], ["H", "8f", 0, 0.2553, 0.3535], ["H", "16g", 0.2056, 0.0945, 0.9603]], "relaxed_in": "r²SCAN", "starting_structure": "a measured one, of the deuterated compound, from the Crystallography Open Database"}, "ground_state": {"method": "r²SCAN", "program": "dft", "energy_above_hull_meV_per_atom": 0, "magnetic_order": "none"}, "run_times": {"this_property": ["r²SCAN relaxation in a fixed cell for the elastic constants, 7 runs (34 atoms, 40 k-points): from 16 s (1 step) to 27 s (4 steps) on 16 vCPUs (AMD EPYC), summing to 2.6 min."]}}